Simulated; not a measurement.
{"formula": "NpAsSe", "space_group": "P2_1/m", "property": "electric field gradients and quadrupole couplings", "method": {"name": "r²SCAN", "program": "dft", "known_error": "In our tests on 74 crystals, none a known magnet or with a U, 83 quadrupole couplings lay typically 10% from the measured ones, but small ones can be far off, and in four salts with nearly degenerate d orbitals Fe's Mössbauer splittings were mostly 1.6 to 3 times too large."}, "notes": ["The gradients are for atoms at rest. Vzz is the tensor's principal value of largest size. A coupling is the size of eQVzz/h, for the isotope's tabulated quadrupole moment Q (Stone, IAEA, INDC(NDS)-0833, 2021).", "Spin–orbit coupling is left out, which can move the gradients at and beside Np. In our tests it moved some heavy elements' by next to nothing, and Bi's in Bi₂Se₃ by over half.", "The gradients are those of the magnetic state, whose order, uneven filling of the orbitals or slight distortion can give a site a gradient or an asymmetry that the structure's symmetry forbids. Where it makes a site's atoms differ, the largest is given. An NQR line leaves out the hyperfine field of that order, which would split it.", "The remaining notes are on the crystal's structure and ground state.", "A partly filled 5f shell has several states in r²SCAN, and a calculation can end in one that is up to 0.1 eV per atom above the lowest, with another gap and another ranking of the magnetic orders. In our tests, r²SCAN's volumes for metals with moments on uranium, plutonium or americium ran from 6% too small to 15% too large. An order of the 5f electrons can distort a crystal far more here than it really does: in our tests it strained a cubic one by 3.5%.", "The ground state's moments on neptunium are the spins alone, without the orbital moments that spin–orbit coupling brings. The real moments on neptunium, and their order, may be quite different, and in many such metals they vanish.", "DFT can miss strong correlation in the 5f bands of neptunium, so the real states at the Fermi level may be quite different.", "r²SCAN can give a metal moments that are too large, or that the real one lacks, and can choose the wrong order."], "caution": "Some of these results are doubtful; see the notes after them.", "structure": {"cell": {"a": 4.043, "b": 4.006, "c": 8.764, "beta": 90.87}, "sites": [["Np", "2e", 0.2379, 0.25, 0.2767], ["As", "2e", 0.7039, 0.25, 0.0063], ["Se", "2e", 0.2556, 0.25, 0.6294]], "relaxed_in": "r²SCAN", "starting_structure": "a calculated one from the Materials Project"}, "values": {"sites": {"Np": {"Vzz_1e21_V_per_m2": null}, "As": {"Vzz_1e21_V_per_m2": -30.7, "asymmetry": 0.3, "Vzz_axis": "along c", "isotope": "75As", "quadrupole_coupling_size_MHz": 231, "highest_NQR_line_MHz": 117}, "Se": {"Vzz_1e21_V_per_m2": -2.6, "asymmetry": 0.41}}}, "ground_state": {"method": "r²SCAN", "program": "dft", "energy_above_hull_meV_per_atom": 0, "magnetic_order": "antiferromagnetic"}, "notes_on_the_results": {"notes": ["In 10²¹ V/m², Vzz comes out as +8.99 (asymmetry 0.32) at Np. That isn't given as a value, since the f shell may be partly filled, and this calculation can't be relied on for which of its orbitals are filled.", "By Löwdin's projections, As's p orbital along the axis of Vzz holds 1.40 electrons, and the two across it 0.99 each on average. These counts move charge from anions to cations, so they compare only between sites with like neighbours, and to about 0.03 electron. In our tests such counts followed large changes of a gradient, but not always those of about 10%.", "At Se, a coarser mesh of k-points may change the gradient by up to a quarter, or by 0.04 × 10²¹ V/m² where it is small.", "The remaining notes are on the crystal's structure and ground state.", "The crystal's relaxation began in space group P4/nmm with 6 atoms in the primitive cell, and didn't keep that symmetry.", "Against the structure on which the magnetic orders were first compared, the lowest one's relaxation strains the crystal by up to 1.7% and shifts atoms by up to 0.19 Å.", "The ground state's bands, in r²SCAN, touch or overlap only slightly, and that functional can close a real gap."]}, "run_times": {"this_property": ["r²SCAN single point with electric field gradients, 2 runs (12 atoms, spin-polarised): 3.3 min (288 k-points) and 6.0 min (660 k-points) on 16 vCPUs (AMD EPYC).", "r²SCAN single point (12 atoms, 330 k-points, spin-polarised): 3.9 min on 16 vCPUs (AMD EPYC).", "Together these used 3.5 vCPU-hours."]}}